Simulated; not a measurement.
{"formula": "GaAlO3", "space_group": "Pna2_1", "property": "surface energy and band edges", "of": {"face": "(1 0 0)", "termination": "2 O (out of Ga2Al2O3), with Ga2Al2O (out of Ga2Al2O3) at 0.84 Å and 6 O at 1.69 Å beneath it as cut"}, "method": {"name": "r²SCAN on a slab, with HSE06 for the band edges that are marked so", "program": "dft", "known_error": "In our tests on ten faces, ionisation energies were on average 0.4 eV off in HSE06 and 0.8 in r²SCAN, and up to 1.1 and 1.7 too low (MgO), and seven faces' affinities 0.3 and 0.4 eV off on average, and up to 0.9 and 1.2; the surface energy is untested."}, "notes": ["The cut parts groups that share a corner in the crystal, and leaves the bridging O on only one of them. Such a face may bond again in a way that wasn't found, and lie much lower.", "The band edges are the crystal's own, and leave out the face's states in the gap.", "The cut isn't flat, but goes round some atoms.", "The cut breaks 12.8 Ga–O (1.88 to 2.13 Å) and 7.7 Al–O (1.75 to 1.97 Å) bonds per nm², for the two new faces together.", "The slab is bare and stoichiometric. A learned potential (PET-OMat) chose its cut and starting positions, from which r²SCAN relaxed it, with its middle held. A reconstruction may have been missed.", "The remaining notes are on the crystal's structure and ground state.", "The gap in r²SCAN is typically 20 to 30% too narrow, by our tests."], "caution": "Some of these results are doubtful; see the notes after them.", "structure": {"cell": {"a": 4.931, "b": 8.504, "c": 9.164}, "sites": [["Ga", "4a", 0.1726, 0.032, 0], ["Ga", "4a", 0.19, 0.3516, 0.2147], ["Al", "4a", 0.171, 0.3457, 0.7979], ["Al", "4a", 0.1863, 0.6634, 0.9933], ["O", "4a", 0.0064, 0.173, 0.8577], ["O", "4a", 0.009, 0.4894, 0.3686], ["O", "4a", 0.0236, 0.824, 0.8801], ["O", "4a", 0.1439, 0.3354, 0.604], ["O", "4a", 0.1572, 0.6706, 0.629], ["O", "4a", 0.1568, 0.0072, 0.5977]], "relaxed_in": "r²SCAN", "starting_structure": "a calculated one from the Materials Project", "slab": {"atoms": 200, "thickness_A": 24.7, "surface_cell": {"a": 8.5, "b": 9.16, "gamma": 90.0}}}, "values": {"surface_energy_J_per_m2": 1.72, "ionisation_energy_eV": 7.63, "electron_affinity_eV": 3.27, "ionisation_energy_hse06_eV": 8.43, "electron_affinity_hse06_eV": 2.98, "gap_at_face_eV": 3.49, "filled_surface_states_above_valence_top_eV": 0.4, "empty_surface_states_below_conduction_bottom_eV": 0.47, "tensile_surface_stress_averaged_over_directions_N_per_m": 2.8, "outer_atoms_move_out_from_slab_middle_A": {"O": {"least": -0.09, "greatest": 0.12}}}, "ground_state": {"method": "r²SCAN", "program": "dft", "energy_above_hull_meV_per_atom": 27, "magnetic_order": "none"}, "notes_on_the_results": {"notes": ["Relaxing forms new Al–O bonds of 1.95 Å in place of severed ones.", "It moves O atoms by up to 1.1 Å, so the values are of a face that has rearranged, and may no longer end as it was cut."]}, "run_times": {"this_property": ["The learned potential PET-OMat, first guess at the structure, which DFT may not use (40 atoms): 15 s on 4 vCPUs (AMD EPYC).", "The learned potential PET-OMat, screening and relaxations of candidate slabs, 5 runs: from 78 s (at most 128 atoms, 1 face) to 10 min (at most 128 atoms, 9 faces) on 16 vCPUs, summing to 25 min.", "r²SCAN single point, 15 runs: from 18 s (80 atoms, 6 k-points, cell with vacuum) to 3.4 min (120 atoms, 77 k-points, cell with vacuum) on 16 vCPUs (AMD EPYC), summing to 21 min.", "r²SCAN single point, 4 runs (40 atoms): from 28 s to 32 s (both of those: 45 k-points) on 4 vCPUs (AMD EPYC), summing to 2.0 min.", "r²SCAN relaxation in a fixed cell, 7 runs (cell with vacuum): from 32 s (80 atoms, 8 k-points, 5 steps) to 3.4 min (120 atoms, 40 k-points, 5 steps) on 16 vCPUs, summing to 10 min.", "r²SCAN single point with band energies, 2 runs (cell with vacuum): 96 s (120 atoms, 15 k-points, bands at 18 k-points) and 5.3 min (200 atoms, 9 k-points, bands at 17 k-points) on 16 vCPUs (AMD EPYC).", "r²SCAN single point with band energies, 2 runs (40 atoms, bands at 1 k-point): 21 s (16 k-points) and 29 s (45 k-points) on 4 vCPUs (AMD EPYC).", "HSE06 single point, 4 runs: from 33 s (40 atoms, 16 k-points) to 4.3 min (80 atoms, 15 k-points, cell with vacuum) on 16 vCPUs (AMD EPYC), summing to 8.9 min.", "Together these used 19 vCPU-hours.", "These runs were for 4 cuts of its faces together."]}}